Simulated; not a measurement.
{"formula": "Hg3UF6", "space_group": "P-31m", "property": "plasma frequency and Fermi velocity", "method": {"name": "r²SCAN+rVV10", "program": "The DFT code and BoltzTraP2 26.3.1", "known_error": "In our tests on 28 metals, its plasma frequencies missed the measured ones by 13% in the median and were mostly too high, most of all in the magnets Fe and FeSn, at 1.7 and 2.6 times the measured."}, "notes": ["BoltzTraP2 interpolated the bands from 7456 irreducible k-points. The sums over the Fermi surface are at 300 K, without spin–orbit coupling. The plasma frequency is Drude's, unscreened. All electrons are taken to have one mean free path λ, which isn't calculated. Correlations that make electrons heavier are left out.", "In reality an actinide's 5f bands are much changed by spin–orbit coupling and by correlation, which are left out, so these figures are only a rough guide wherever those bands reach the Fermi level.", "These are the figures of the magnetic order that is given, and can change much with that order.", "The remaining notes are on the crystal's structure and ground state.", "A partly filled 5f shell has several states in r²SCAN, and a calculation can end in one that is up to 0.1 eV per atom above the lowest, with another gap and another ranking of the magnetic orders. In our tests against measurement, r²SCAN bound uranium's fluorides and chlorides too strongly, by 0.06 to 0.24 eV per atom, and most at its highest valences.", "The ground state's moments on uranium are the spins alone, without the orbital moments that spin–orbit coupling brings. The real moments on uranium, and their order, may be quite different, or they may vanish.", "r²SCAN+rVV10 can give a metal moments that are too large, or that the real one lacks, and can choose the wrong order."], "caution": "Some of these results are doubtful; see the notes after them.", "values": {"plasma_frequency_eV": 5.63, "rms_fermi_velocity_1e5_m_per_s": 16.2, "resistivity_times_mean_free_path_1e-16_ohm_m2": 25.1, "lowest_plasma_frequency_eV": 0.05, "highest_plasma_frequency_eV": 6.9, "resistivity_times_mean_free_path_along_best_axis_1e-16_ohm_m2": 16.7, "resistivity_times_mean_free_path_along_worst_axis_1e-16_ohm_m2": null, "spin_polarisation_of_current_percent": 0}, "structure": {"cell": {"a": 5.052, "c": 7.679}, "sites": [["Hg", "1a", 0, 0, 0], ["Hg", "2c", "1/3", "2/3", 0], ["U", "1b", 0, 0, 0.5], ["F", "6k", 0.3273, 0, 0.3354]], "relaxed_in": "r²SCAN+rVV10", "starting_structure": "a calculated one, made by putting other elements into a structure from the Materials Project or the Crystallography Open Database and relaxing it with the learned potential PET-OMat"}, "ground_state": {"method": "r²SCAN+rVV10", "program": "dft", "energy_above_hull_meV_per_atom": 0, "magnetic_order": "ferromagnetic", "kind_of_order_is_decided_in_this_method": false}, "notes_on_the_results": {"notes": ["The plasma frequency is 6.90 eV in the ab plane and 0.05 along c, with a root mean square of 5.63.", "The resistivity times λ is 16.7 × 10⁻¹⁶ Ω m² in the ab plane and over 100000 along c, with a harmonic mean of 25.1. A product of over 999 isn't given as a value, since it is only rough, and the k-mesh's noise can make it far too low.", "The mean plasma frequency is 3.98 eV for the majority spin and 3.99 eV for the minority spin, which add in squares. In these sums the two spins have 0.04 and 0.04 states per eV and atom, with root-mean-square velocities of 16.2 and 16.3 × 10⁵ m/s. With one relaxation time, the current's spin polarisation is 0%.", "A plasma frequency under 0.2 eV may be mostly the k-mesh's noise.", "The remaining notes are on the crystal's structure and ground state.", "The magnetic order is undecided, since the lowest states are too close to rank with confidence.", "r²SCAN puts the filled 5f levels of uranium too high and the empty ones too low, which can close a gap, and then makes its magnetic order unreliable. Such salts are usually insulators, so the real crystal may well have a gap."]}, "run_times": {"this_property": ["r²SCAN+rVV10 single point with band energies, 27 runs (10 atoms, 648 k-points, spin-polarised): from 14 s (bands at 494 k-points) to 55 s (bands at 622 k-points) on 16 vCPUs, summing to 12 min.", "BoltzTraP2, band interpolation and Boltzmann transport, 5 runs (10 atoms, 4 bands): from 8 s (62 irreducible k-points) to 45 s (2,662 irreducible k-points) on 4 vCPUs, summing to 84 s.", "BoltzTraP2, band interpolation and Boltzmann transport (10 atoms, 4 bands, 7,456 irreducible k-points): 3.6 min on 32 vCPUs (AMD EPYC).", "Together these used 5.3 vCPU-hours."]}}